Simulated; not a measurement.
{"material": "A free film of β (C2/m) Ga2O3 with (001) faces, 8 layers of cations thick, at its crystal's own lattice, bare", "series": ["A free film of β (C2/m) Ga2O3 with (001) faces, at its crystal's own lattice, bare. What changes is the thickness."], "method": "Plane-wave PAW DFT in VASP 6.6.1, with static nuclei and a 600 eV cutoff, on a neutral periodic film of Ga16O24 with 14 Å of vacuum and a dipole correction. It was cut from the crystal's r²SCAN+rVV10 structure (indexed on a cell of 12.246, 3.042 and 5.813 Å at 90.0°, 103.8° and 90.0°), with a face of 3.042 × 6.309 Å at 76.0°. Energies are on a 3×3 k-mesh that is shifted off Γ. Levels are on a 6×4 one with Γ, which can miss a band's edge, and so are HSE06's energies, as differences from r²SCAN+rVV10's. One-shot HSE06 is HSE06's energy and levels on r²SCAN+rVV10's orbitals, without self-consistency. There is no vibrational energy, substrate or electrode. The learned potential PET-MAD, with an electrostatic term of ours, relaxed 277 arrangements of a face on 2 cuts of the crystal, with the inside held, and then 29 whole films. It also relaxed 13 starts made from the forms that like films take at another thickness or strain, in a smaller cell or in a like compound. With steps from PET-MAD, r²SCAN+rVV10 relaxed 5 structures, and this is the lowest that keeps the phase. The others ended +0.65, +0.81, +1.27 and +1.38 eV from it. No larger cell was searched, and no other phase unless this film or a like one fell into it. Every atom was free, with no symmetry. The other functionals' values are single points on that structure and on its crystal's. By our own marks, a film keeps its phase if at most a twentieth of its middle layers' bonds break, as few are new, and as vectors they lie within 0.35 Å of the crystal's on average. A bond that moves by over 1.2 Å counts as broken.", "known_errors": ["r²SCAN+rVV10's bare surface energies, as means over Wulff shapes, against 17 measured on oxides, nearly all by calorimetry on powders: 28% off on average (our mark is 25%), and 7 are too large in size; the changes between them are 79% off (mark 50%), and 37 of 49 go the right way. This missed our marks. The measurements disagree too: monoclinic ZrO2 has 3.45 J/m² by its heat of solution (Radha et al., 2009), and 1.93 by that of adsorbing water (Drazin and Castro, 2015).", "r²SCAN+rVV10's shifts of the outer atoms, against 18 from diffraction on TiO2, Al2O3, MgO and ZnO: 64% off on average (our mark is 40%), and 12 are too large in size; 16 of 18 have the right sign. This missed our marks.", "The crystals' ionisation energies in HSE06, one-shot or self-consistent, against 9 from photoemission on oxides and GaN: 7% off on average (our mark is 10%), and 3 are too large in size; the changes between them are 71% off (mark 50%), and 24 of 27 go the right way. This missed our marks.", "A search with twice the effort, from another seed, found a lower form, by over 0.02 J/m², in 0 of 40 bare films that keep their phase. The largest gain was 0.00 J/m², or 0% of their mean surface energy.", "The records give the forms so found, but a film with no such start may have missed as much.", "In PBEsol, Quantum ESPRESSO's energies for each area differ from VASP's by 1.1% on average, in 82 of our bare films.", "On average over the 11 of our bare Ga2O3 films that had both, one-shot HSE06 differs from self-consistent HSE06 by 0.3% in the energy for each area, +0.09 eV (+1.2%) in the ionisation energy and +0.02 eV (+0.5%) in the gap."], "thickness_at_the_crystal's_density_nm": 2.26, "r²SCAN+rVV10_phase": "Of the 48 bonds that its middle has as cut, it has broken 0, and it has made 0 new. As vectors they lie 0.05 Å from the crystal's. The coordination there is 4.9. So it keeps its phase.", "energies": {"about": "The film's energy over that of its crystal, for the area of its two faces, so it's their mean.", "surface_energy_J_per_m2": {"r²SCAN+rVV10": 1.595, "r²SCAN": 1.362, "PBEsol": 1.234, "LDA": 1.447, "one-shot HSE06": 1.171, "spread_as_percent_of_the_main_value": 27}, "the_compound's_usual_phase": "β (C2/m)", "the_film's_energy_over_that_phase's_crystal_meV_per_cation": {"r²SCAN+rVV10": 231.8, "r²SCAN": 197.9, "PBEsol": 179.3, "LDA": 210.3, "one-shot HSE06": 170.1}}, "r²SCAN+rVV10_stress": {"about": "The film's stress beyond its crystal's, as the mean of its two faces. It's positive where a face would shrink, and x is along the cell's first axis.", "surface_stress_N_per_m": {"xx": -3.46, "yy": 2.99, "xy": 0.0}}, "levels_eV": {"the_top's_vacuum_over_the_bottom's": {"r²SCAN+rVV10": -0.01, "r²SCAN": -0.01, "PBEsol": -0.01, "LDA": -0.01}, "about_the_edges": "Against the vacuum beside each face. The film's own edges are its last filled and first empty levels, wherever in the film they lie. The crystal's edges are those of the bulk, placed by the mean potential at the middle layers' cations, so they leave out surface states and confinement.", "the_film's_own_edges": {"r²SCAN+rVV10": {"top": {"ionisation_energy": 7.09, "electron_affinity": 5.45}, "bottom": {"ionisation_energy": 7.1, "electron_affinity": 5.46}, "gap": 1.63}, "one-shot HSE06": {"top": {"ionisation_energy": 7.96, "electron_affinity": 5.14}, "bottom": {"ionisation_energy": 7.97, "electron_affinity": 5.15}, "gap": 2.82}}, "the_crystal's_edges": {"r²SCAN+rVV10": {"top": {"ionisation_energy": 8.45, "electron_affinity": 5.51}, "bottom": {"ionisation_energy": 8.46, "electron_affinity": 5.51}, "gap": 2.94}, "one-shot HSE06": {"top": {"ionisation_energy": 9.29, "electron_affinity": 5.17}, "bottom": {"ionisation_energy": 9.3, "electron_affinity": 5.18}, "gap": 4.12}}}, "r²SCAN+rVV10_structure": {"about": "Coordinations are Hoppe's effective ones, with their weighted bond lengths. An anion's charge is Bader's, with its hydrogens'. A face's anions are those down to 1.2 Å under its outer layer of cations.", "space_group_within_0.05_A": "C2/m", "its_cut_leaves_two_like_faces": true, "the_crystal": {"coordination": 4.9, "bond_A": 1.931, "bader_charge_e": 1.95, "anions": ["4 O on 3 cations at 1.89 Å, -1.30 e", "2 O on 4 cations at 2.01 Å, -1.31 e"]}, "layers_of_cations_from_the_top": {"coordination": [3.9, 4.8, 4.9, 4.9, 4.9, 4.9, 4.8, 3.9], "bond_A": [1.867, 1.913, 1.931, 1.929, 1.929, 1.931, 1.913, 1.867], "bader_charge_e": [1.9, 1.96, 1.95, 1.95, 1.95, 1.95, 1.96, 1.9]}, "spacings_between_them_A": [2.945, 2.675, 2.926, 2.705, 2.927, 2.675, 2.944], "their_changes_from_the_crystal's_percent": [0.5, -1.5, -0.2, -0.4, -0.2, -1.5, 0.5], "each_face's_anions_and_any_foreign_ones_inside": {"top": ["1 O on 2 cations at 1.80 Å, -1.20 e", "2 O on 3 cations at 1.88 Å, -1.30 e"], "bottom": ["1 O on 2 cations at 1.80 Å, -1.20 e", "2 O on 3 cations at 1.88 Å, -1.30 e"]}, "cell_A": [[3.042, 0.0, 0.0], [1.521, 6.123, 0.0], [0.0, 0.0, 35.6]], "fractional_positions": {"O": "0.8594 0.2839 0.8040; 0.5763 0.8505 0.7865; 0.2402 0.5224 0.7491; 0.9532 0.0963 0.7243; 0.6235 0.7560 0.6939; 0.3199 0.3626 0.6681; 0.9849 0.0323 0.6491; 0.6785 0.6451 0.6195; 0.3639 0.2741 0.5958; 0.0555 0.8897 0.5623; 0.7412 0.5190 0.5385; 0.4313 0.1372 0.5096; 0.0989 0.8016 0.4903; 0.7892 0.4197 0.4615; 0.4747 0.0490 0.4377; 0.1664 0.6645 0.4042; 0.8519 0.2934 0.3805; 0.5452 0.9063 0.3509; 0.2103 0.5761 0.3319; 0.9067 0.1827 0.3061; 0.5770 0.8425 0.2756; 0.2899 0.4166 0.2509; 0.9540 0.0886 0.2135; 0.6708 0.6551 0.1960", "Ga": "0.7327 0.5373 0.7789; 0.9852 0.0329 0.7772; 0.2015 0.6001 0.6998; 0.4677 0.0672 0.6909; 0.8359 0.3303 0.6280; 0.0944 0.8134 0.6124; 0.3228 0.3559 0.5462; 0.5846 0.8312 0.5298; 0.9457 0.1075 0.4702; 0.2075 0.5828 0.4538; 0.4359 0.1251 0.3876; 0.6945 0.6082 0.3720; 0.0625 0.8714 0.3091; 0.3287 0.3386 0.3002; 0.5452 0.9062 0.2228; 0.7974 0.4018 0.2212"}}, "notes_on_the_results": {"doubts": ["It lies on another cut of the crystal than the one that breaks the fewest bonds, on which it ended higher or left its phase. Like films may lie on either cut, and a difference between them can be mainly due to that."]}, "run_times": ["a crystal's r²SCAN+rVV10 relaxation in VASP, with steps from PET-MAD (10 atoms): 616 s on 16 vCPUs (AMD EPYC).", "a search of the faces with the learned potential PET-MAD, 3 runs (40 atoms): 88 to 155 s each on 16 vCPUs (AMD EPYC, Intel Xeon).", "a film's r²SCAN+rVV10 relaxation in VASP, with steps from PET-MAD, 5 runs (40 atoms): 481 to 1,580 s each on 16 vCPUs (AMD EPYC, Intel Xeon).", "relaxations with the learned potential PET-MAD, 3 runs (40 atoms): 20 to 46 s each on 8 vCPUs (AMD EPYC, Intel Xeon).", "a film's single points in VASP, in r²SCAN+rVV10, r²SCAN, PBEsol and the LDA, with Bader's charges by critic2 (40 atoms): 822 s on 16 vCPUs (AMD EPYC).", "a film's one-shot HSE06 single point in VASP, after one in r²SCAN+rVV10 (40 atoms): 839 s on 32 vCPUs (AMD EPYC).", "a crystal's single points in VASP, in r²SCAN+rVV10, r²SCAN, PBEsol and the LDA, with Bader's charges by critic2 (10 atoms): 252 s on 8 vCPUs (AMD EPYC).", "a crystal's one-shot HSE06 single point in VASP, after one in r²SCAN+rVV10, 2 runs (10 atoms): 401 to 464 s each on 16 vCPUs (AMD EPYC).", "a crystal's single points in VASP, in r²SCAN+rVV10, r²SCAN, PBEsol and the LDA, with Bader's charges by critic2 (10 atoms): 281 s on 16 vCPUs (Intel Xeon)."]}